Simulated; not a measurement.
{"material": "amorphous Sr₀.₆Hf₀.₄O₁.₄ on Si", "family": "amorphous insulators on silicon, germanium and other cubic channels", "design": {"channel": "Si", "host": "Sr", "guest": "Hf", "share": 0.4, "nitrogen": 0}, "what": "one cell of amorphous Sr₀.₆Hf₀.₄O₁.₄", "formula": "Hf17Sr25O59", "method": "Quenched from the melt with the learned potential PET-MAD, which also gave the vibrations, and relaxed with its cell in r²SCAN (our DFT code). The gap with vibrations is from one snapshot, so its difference from the gap at rest is noisy. A gap is at Γ. It passes over one filled level for every 20 anions, and up to as many empty ones that are spread over fewer than ten atoms. The optical permittivity is from r²SCAN in VASP.", "check_against_measurements": {"summary": "This method failed its check, against internal photoemission from one group on 12 channels and photoemission from seven groups on silicon. Between channels, a change in the insulator's conduction edge over the channel's valence edge was 0.68 eV off (root mean square), where 0.5 was allowed and predicting no change gives 0.70. A change of insulator was 0.69 eV off for electrons, against 0.64, and 0.87 for holes, against 0.92. Without silica, both were about twice as far off as predicting no change. Against internal photoemission, the conduction edges of insulators other than silica lay 0.5 eV too low on silicon, on average, and 0.5 eV too high on germanium. Barriers for holes were 0.7 eV too high on average, and Al₂O₃'s and HfO₂'s on silicon 0.9 to 2.3 eV too high. Nine of the alloy channels weren't compared, SiGe among them. The channel's gap, which the barrier for electrons subtracts, is unchecked, as are the density, the permittivity and the bonds.", "properties": {}}, "caveats": ["By our own rule, a cell is partly crystallised if its cations' strongest Bragg peak is over half a perfect crystal's. Glassy ones have 0.15 to 0.4 of it, and some lie between.", "The hybrid's gaps of these glasses can miss those of real films by about 2 eV either way. Silica's is 9.9 eV against a measured 8.9 (Afanas'ev and Stesmans, 2000)."], "quench_ps": 13.8, "partly_crystallised": false, "density_g_cm3": 6.143, "optical_permittivity_zz": 3.41, "gap_ev": {"r2scan": 3.545, "hse06": 4.491, "dielectric_dependent_pbe0": 5.605, "dielectric_dependent_pbe0_with_vibrations": 5.442}, "cations": {"Hf": {"anions_around": 5.412, "median_bond_angstrom": 2.055}, "Sr": {"anions_around": 6.16, "median_bond_angstrom": 2.552}}, "largest_force_left_ev_angstrom": 0.018, "structure_from_learned_potential": {"lattice_angstrom": [[11.876, 0.0, 0.0], [0.0, 11.876, 0.0], [0.0, 0.0, 11.876]], "sites_fractional": [["Hf", 0.3051, 0.7006, 0.7273], ["Hf", 0.9063, 0.47, 0.5959], ["O", 0.2894, 0.5744, 0.8464], ["Sr", 0.622, 0.8256, 0.8905], ["Sr", 0.9799, 0.7363, 0.7349], ["O", 0.811, 0.4758, 0.7539], ["O", 0.1716, 0.4293, 0.9884], ["Sr", 0.4427, 0.0992, 0.8054], ["O", 0.2585, 0.274, 0.5625], ["O", 0.9501, 0.4366, 0.4261], ["Hf", 0.2902, 0.6623, 0.2284], ["O", 0.1767, 0.799, 0.7104], ["O", 0.0595, 0.9054, 0.1816], ["Sr", 0.3716, 0.1955, 0.4097], ["Sr", 0.6109, 0.3322, 0.9011], ["Hf", 0.3523, 0.8344, 0.0141], ["Sr", 0.1366, 0.4494, 0.7696], ["Sr", 0.55, 0.5055, 0.1715], ["O", 0.0057, 0.1466, 0.3969], ["O", 0.974, 0.6803, 0.3544], ["Hf", 0.8761, 0.5835, 0.2546], ["O", 0.0317, 0.5681, 0.6375], ["O", 0.9231, 0.868, 0.5893], ["O", 0.5872, 0.9667, 0.7102], ["O", 0.0012, 0.2462, 0.1587], ["Sr", 0.1399, 0.5631, 0.463], ["O", 0.9214, 0.9095, 0.8635], ["O", 0.401, 0.788, 0.6099], ["Hf", 0.8294, 0.3003, 0.1439], ["O", 0.511, 0.8848, 0.0681], ["Sr", 0.2433, 0.9373, 0.5746], ["Sr", 0.7919, 0.9568, 0.7064], ["O", 0.4375, 0.4383, 0.0042], ["Sr", 0.4267, 0.3859, 0.6434], ["Sr", 0.8723, 0.2525, 0.7559], ["O", 0.6973, 0.3885, 0.089], ["O", 0.7106, 0.7352, 0.7283], ["O", 0.8056, 0.2739, 0.3153], ["O", 0.4344, 0.0111, 0.5019], ["Sr", 0.6647, 0.7646, 0.1613], ["Sr", 0.929, 0.0617, 0.2289], ["O", 0.522, 0.3052, 0.4616], ["O", 0.1235, 0.9471, 0.4229], ["O", 0.2681, 0.0729, 0.7236], ["Sr", 0.9814, 0.7954, 0.0329], ["Sr", 0.8503, 0.5196, 0.9695], ["O", 0.5907, 0.6415, 0.0164], ["O", 0.2954, 0.8395, 0.1725], ["O", 0.7166, 0.5904, 0.2964], ["Sr", 0.2243, 0.0417, 0.1474], ["Hf", 0.0661, 0.8269, 0.3244], ["O", 0.5597, 0.5206, 0.8079], ["Hf", 0.5221, 0.8957, 0.5768], ["Sr", 0.4306, 0.6344, 0.4687], ["O", 0.4041, 0.081, 0.2416], ["O", 0.9129, 0.9101, 0.3649], ["Sr", 0.4387, 0.8957, 0.3034], ["O", 0.4566, 0.6784, 0.2704], ["O", 0.4254, 0.7524, 0.8581], ["Hf", 0.05, 0.2368, 0.9937], ["O", 0.0741, 0.0658, 0.6283], ["O", 0.6053, 0.8357, 0.4486], ["O", 0.0074, 0.3215, 0.6173], ["O", 0.7859, 0.3325, 0.5624], ["O", 0.8987, 0.315, 0.9663], ["O", 0.2137, 0.2254, 0.0546], ["O", 0.8413, 0.1103, 0.5508], ["Hf", 0.6792, 0.5767, 0.6916], ["Sr", 0.637, 0.1816, 0.5692], ["Hf", 0.8413, 0.0311, 0.9686], ["Sr", 0.1357, 0.969, 0.8488], ["O", 0.2143, 0.7352, 0.3661], ["O", 0.3084, 0.985, 0.9654], ["O", 0.3445, 0.6462, 0.0565], ["O", 0.025, 0.6135, 0.9064], ["O", 0.2929, 0.3067, 0.7999], ["O", 0.1881, 0.7807, 0.9526], ["O", 0.8489, 0.6751, 0.122], ["O", 0.7636, 0.1029, 0.8455], ["O", 0.009, 0.0741, 0.0023], ["Hf", 0.9063, 0.2658, 0.4534], ["Hf", 0.4589, 0.5892, 0.927], ["Hf", 0.1694, 0.1987, 0.6782], ["Sr", 0.8, 0.7642, 0.4633], ["O", 0.2913, 0.5785, 0.6134], ["O", 0.0747, 0.2329, 0.8234], ["O", 0.4563, 0.2124, 0.9739], ["O", 0.7887, 0.5819, 0.5525], ["O", 0.9198, 0.4535, 0.164], ["O", 0.5529, 0.2516, 0.7288], ["Hf", 0.3217, 0.3173, 0.9618], ["Hf", 0.1764, 0.6109, 0.9831], ["O", 0.5655, 0.5405, 0.5745], ["Hf", 0.9753, 0.0072, 0.5026], ["Sr", 0.6726, 0.4358, 0.4317], ["Sr", 0.5462, 0.0882, 0.1038], ["Sr", 0.1235, 0.4137, 0.1953], ["O", 0.7604, 0.9035, 0.0374], ["O", 0.2755, 0.5115, 0.3052], ["O", 0.1328, 0.6243, 0.1459], ["O", 0.7808, 0.1387, 0.0989]]}, "structure_after_r2scan": {"lattice_angstrom": [[11.179, -0.126, 0.159], [-0.126, 12.086, 0.053], [0.159, 0.053, 12.345]], "sites_fractional": [["Hf", 0.3129, 0.7045, 0.7212], ["Hf", 0.9215, 0.4468, 0.5947], ["O", 0.2861, 0.5869, 0.8436], ["Sr", 0.6466, 0.8273, 0.8573], ["Sr", 0.9681, 0.7312, 0.7323], ["O", 0.8114, 0.4627, 0.7505], ["O", 0.1699, 0.4406, 0.9902], ["Sr", 0.4657, 0.0954, 0.812], ["O", 0.2548, 0.2651, 0.5713], ["O", 0.992, 0.4004, 0.4439], ["Hf", 0.2969, 0.6682, 0.2158], ["O", 0.1784, 0.8021, 0.7198], ["O", 0.0638, 0.9003, 0.1942], ["Sr", 0.3555, 0.194, 0.4126], ["Sr", 0.607, 0.3408, 0.9033], ["Hf", 0.3614, 0.8401, 0.0043], ["Sr", 0.1188, 0.469, 0.7838], ["Sr", 0.5304, 0.5056, 0.1679], ["O", 0.0177, 0.1367, 0.3795], ["O", 0.9746, 0.6744, 0.3542], ["Hf", 0.8719, 0.5911, 0.2469], ["O", 0.0358, 0.5685, 0.6297], ["O", 0.929, 0.876, 0.5939], ["O", 0.6211, 0.9683, 0.693], ["O", 0.9878, 0.2399, 0.1568], ["Sr", 0.1549, 0.5606, 0.4604], ["O", 0.89, 0.9058, 0.8764], ["O", 0.4093, 0.8041, 0.6114], ["Hf", 0.8155, 0.2996, 0.146], ["O", 0.535, 0.8912, 0.0212], ["Sr", 0.244, 0.9506, 0.5968], ["Sr", 0.8364, 0.0052, 0.7104], ["O", 0.4348, 0.4448, 0.9921], ["Sr", 0.4224, 0.3865, 0.6412], ["Sr", 0.8482, 0.2643, 0.7805], ["O", 0.6821, 0.3897, 0.0912], ["O", 0.7292, 0.7146, 0.711], ["O", 0.7928, 0.2717, 0.3132], ["O", 0.4463, 0.0212, 0.5047], ["Sr", 0.6474, 0.7677, 0.1479], ["Sr", 0.9036, 0.0435, 0.2293], ["O", 0.5125, 0.303, 0.4683], ["O", 0.1464, 0.9378, 0.4266], ["O", 0.269, 0.0803, 0.7389], ["Sr", 0.979, 0.806, 0.0425], ["Sr", 0.8298, 0.5279, 0.9798], ["O", 0.6133, 0.6361, 0.9955], ["O", 0.3123, 0.8436, 0.1607], ["O", 0.7067, 0.5791, 0.2972], ["Sr", 0.2175, 0.0432, 0.1428], ["Hf", 0.0711, 0.8233, 0.3299], ["O", 0.5527, 0.5165, 0.7967], ["Hf", 0.5395, 0.9052, 0.5691], ["Sr", 0.4572, 0.6556, 0.4599], ["O", 0.3948, 0.0784, 0.2456], ["O", 0.9152, 0.9, 0.3743], ["Sr", 0.3982, 0.9026, 0.3279], ["O", 0.4687, 0.6918, 0.2579], ["O", 0.4375, 0.7547, 0.8473], ["Hf", 0.0363, 0.2237, 0.9974], ["O", 0.0647, 0.076, 0.6217], ["O", 0.6041, 0.8225, 0.448], ["O", 0.0217, 0.329, 0.6768], ["O", 0.7989, 0.3158, 0.5565], ["O", 0.8911, 0.3204, 0.9726], ["O", 0.2059, 0.2313, 0.0508], ["O", 0.8356, 0.1019, 0.5178], ["Hf", 0.684, 0.5613, 0.6822], ["Sr", 0.6282, 0.1786, 0.5652], ["Hf", 0.8273, 0.0274, 0.9846], ["Sr", 0.136, 0.9733, 0.86], ["O", 0.2298, 0.734, 0.3566], ["O", 0.3146, 0.9915, 0.9702], ["O", 0.3545, 0.653, 0.0487], ["O", 0.0156, 0.6199, 0.908], ["O", 0.2638, 0.3166, 0.8015], ["O", 0.1871, 0.7877, 0.9571], ["O", 0.842, 0.6756, 0.1195], ["O", 0.732, 0.0964, 0.8709], ["O", 0.9999, 0.0601, 0.0268], ["Hf", 0.9032, 0.2492, 0.4325], ["Hf", 0.4661, 0.595, 0.917], ["Hf", 0.1599, 0.2049, 0.6929], ["Sr", 0.8066, 0.7517, 0.4832], ["O", 0.3026, 0.592, 0.6058], ["O", 0.0399, 0.1734, 0.8403], ["O", 0.4485, 0.22, 0.9643], ["O", 0.7995, 0.5559, 0.546], ["O", 0.9118, 0.4529, 0.1756], ["O", 0.5661, 0.2564, 0.7305], ["Hf", 0.3124, 0.326, 0.9536], ["Hf", 0.1728, 0.619, 0.9835], ["O", 0.5638, 0.5359, 0.5682], ["Hf", 0.9843, 0.0055, 0.4907], ["Sr", 0.6729, 0.429, 0.4315], ["Sr", 0.5322, 0.0881, 0.0923], ["Sr", 0.1246, 0.4117, 0.1863], ["O", 0.7887, 0.9155, 0.0952], ["O", 0.2944, 0.5124, 0.2769], ["O", 0.1272, 0.6298, 0.1424], ["O", 0.7587, 0.1438, 0.1028]]}, "run_times": ["r²SCAN and HSE06 on the channel's crystal in our DFT code (8 atoms): 26 s on 16 vCPUs (Intel Xeon).", "melt, quench and vibrations of the glass with PET-MAD, 6 runs (101 atoms): 1,459 to 1,551 s each on 4 vCPUs (AMD EPYC).", "r²SCAN relaxation of the glass in our DFT code, 6 runs (101 atoms): 190 to 636 s each on 16 vCPUs (AMD EPYC, Intel Xeon).", "levels of the glass in our DFT code, once with HSE06 and twice with dielectric-dependent PBE0, 6 runs (101 atoms): 449 to 887 s each on 16 vCPUs (AMD EPYC, Intel Xeon).", "melt and quench of the insulator on the channel with PET-MAD, 10 runs (212 atoms): 566 to 1,265 s each on 16 vCPUs (AMD EPYC, Intel Xeon).", "r²SCAN relaxation of the stack in our DFT code, 10 runs (212 atoms): 195 to 474 s each on 16 vCPUs (AMD EPYC, Intel Xeon)."]}